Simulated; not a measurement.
{"formula": "CaAs2I8", "space_group": "P-1", "property": "Bader charges", "method": {"name": "r²SCAN+rVV10, with Bader's analysis of the density", "program": "our DFT code", "known_error": "In our tests on over 100 crystals, our DFT code's and VASP's mean charges of an element differed by 0.01 e in the median, and by about 0.3 e at most, in perchlorates, where our DFT code's match a calculation with all the electrons."}, "notes": ["Sites are numbered by element in the order of the structure's list, and are given only where an element's atoms differ by 0.05 e or more.", "A Bader charge is not an oxidation state: in a salt it's usually smaller, and in an alloy it also counts how the atoms share the space.", "Our own script averages the atoms' charges, and gives any maximum of the density on a bond between two like atoms of a non-metal or metalloid to those atoms.", "The values leave out spin–orbit coupling.", "The remaining notes are on the crystal's structure and ground state.", "The gap of a halide in r²SCAN+rVV10 is typically 25 to 35% too narrow, by our tests.", "With spin–orbit coupling a gap in r²SCAN+rVV10 is usually too narrow, so it needn't be nearer the real one than the gap without."], "structure": {"cell": {"a": 4.302, "b": 10.036, "c": 10.012, "alpha": 95.9, "beta": 90.51, "gamma": 91.3}, "sites": [["Ca", "1a", 0, 0, 0], ["As", "2i", 0.3985, 0.2853, 0.7323], ["I", "2i", 0.0116, 0.304, 0.9477], ["I", "2i", 0.0103, 0.7839, 0.4605], ["I", "2i", 0.454, 0.5391, 0.7145], ["I", "2i", 0.484, 0.9449, 0.7806]], "relaxed_in": "r²SCAN+rVV10", "starting_structure": "a calculated one from the Alexandria database"}, "values": {"mean_charges_e": {"Ca": 1.5, "As": 0.6, "I": -0.34}, "charges_of_unlike_sites_e": {"I1": -0.32, "I2": -0.16, "I3": -0.18, "I4": -0.69}, "mean_basin_volumes_Å3": {"Ca": 14.3, "As": 20.5, "I": 46.7}}, "ground_state": {"method": "r²SCAN+rVV10", "program": "our DFT code", "energy_above_hull_meV_per_atom": 23, "magnetic_order": "none"}, "run_times": {"this_property": ["Our DFT code, r²SCAN+rVV10 single point with Bader charges (11 atoms, 90 k-points): 40 s on 16 vCPUs (Intel Xeon)."]}}